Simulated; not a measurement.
{"formula": "HgAl2Te4", "space_group": "I-4", "property": "phonon spectrum", "method": {"name": "harmonic phonons by finite displacements in r²SCAN+rVV10", "program": "The DFT code for the forces and phonopy 4.13 for the interpolation, with our own scripts for the force constants and sums", "known_error": "In our tests of r²SCAN on insulators without moments, the highest optical frequency at Γ, without any longitudinal shift, was typically 1.3% from the measured one (91 crystals) and the entropy at 298 K 1.2% (62), with nine in ten within about 6 and 4%, but one soft polar mode was 30% too low."}, "notes": ["The force constants are from frozen waves at 4 distinct wavevectors, on a superlattice that is at least 12 Å across.", "The LO–TO splitting is from Born charges and ε∞ found by perturbation theory with r²SCAN.", "The optical frequencies at Γ are without the shift of the longitudinal modes.", "The sums over the modes are given whether or not the crystal survives to each temperature, and leave out anharmonicity and thermal expansion.", "An instability between the calculated wavevectors could be missed, as could a weak one to a uniform strain.", "The Debye temperature is that of a Debye spectrum with the same mean frequency, and can lie far from the usual one, which rests on the sound waves.", "The dispersion's lines are in the reciprocal axes of the conventional cell, and run from Γ up to the wave that doubles the primitive cell. A point with * is interpolated, which is least sure for the lowest branches, and can make a real mode imaginary. At ζ = 0 the longitudinal modes have their shift for that direction.", "Wavevectors q are in the reciprocal axes of the conventional cell.", "The values leave out spin–orbit coupling.", "The remaining notes are on the crystal's structure and ground state.", "The gap in r²SCAN+rVV10 is typically 20 to 30% too narrow, by our tests.", "With spin–orbit coupling a gap in r²SCAN+rVV10 is usually too narrow, so it needn't be nearer the real one than the gap without."], "structure": {"cell": {"a": 6.176, "c": 11.795}, "sites": [["Hg", "2a", 0, 0, 0], ["Al", "2b", 0, 0, 0.5], ["Al", "2c", 0, 0.5, 0.25], ["Te", "8g", 0.2243, 0.2465, 0.6386]], "relaxed_in": "r²SCAN+rVV10", "starting_structure": "a calculated one from the Materials Project"}, "values": {"has_imaginary_modes": false, "highest_frequency_cm-1": 346, "optical_frequencies_at_gamma_cm-1": [42, 42, 51, 83, 83, 96, 103, 122, 122, 129, 138, 146, 263, 288, 288, 319, 319, 332], "highest_longitudinal_frequency_at_gamma_cm-1": 338, "frequencies_at_zone_boundary_cm-1": {"q = (1/2, 1/2, 0)": [29, 31, 34, 45, 54, 55, 65, 78, 99, 115, 116, 121, 130, 138, 146, 263, 298, 309, 309, 322, 346], "q = (0, 0, 1)": [31, 31, 36, 56, 56, 70, 70, 72, 79, 108, 121, 121, 126, 137, 145, 283, 283, 284, 335, 337, 337], "q = (1/2, 0, 1/2)": [31, 38, 42, 46, 56, 66, 75, 80, 92, 109, 114, 121, 132, 138, 142, 262, 288, 302, 317, 326, 336]}, "dispersion_cm-1": {"(ζ, 0, 0)": {"ζ = 0": [0, 0, 0, 42, 46, 51, 83, 84, 96, 103, 122, 128, 129, 138, 146, 263, 288, 296, 319, 332, 334], "ζ = 1/4*": [22, 26, 35, 43, 50, 53, 77, 82, 96, 103, 120, 123, 135, 137, 145, 261, 289, 298, 319, 327, 334], "ζ = 1/2*": [31, 39, 41, 47, 56, 67, 72, 79, 93, 107, 116, 121, 132, 138, 143, 262, 288, 302, 317, 325, 336], "ζ = 3/4*": [35, 35, 38, 53, 54, 70, 72, 75, 86, 110, 118, 122, 125, 137, 144, 272, 285, 294, 326, 332, 337], "ζ = 1": [31, 31, 36, 56, 56, 70, 70, 72, 79, 108, 121, 121, 126, 137, 145, 283, 283, 284, 335, 337, 337]}, "(ζ, ζ, 0)": {"ζ = 0": [0, 0, 0, 42, 46, 51, 83, 84, 96, 103, 122, 128, 129, 138, 146, 263, 288, 296, 319, 332, 334], "ζ = 1/8*": [16, 20, 27, 43, 47, 51, 80, 82, 96, 103, 122, 123, 132, 139, 146, 262, 289, 297, 320, 329, 333], "ζ = 1/4*": [28, 33, 38, 44, 52, 55, 72, 78, 96, 105, 119, 121, 135, 138, 145, 261, 292, 300, 321, 323, 335], "ζ = 3/8*": [31, 33, 36, 46, 52, 59, 65, 77, 98, 111, 118, 119, 134, 137, 145, 262, 295, 304, 314, 323, 342], "ζ = 1/2": [29, 31, 34, 45, 54, 55, 65, 78, 99, 115, 116, 121, 130, 138, 146, 263, 298, 309, 309, 322, 346]}, "(0, 0, ζ)": {"ζ = 0": [0, 0, 0, 42, 42, 52, 83, 83, 96, 103, 122, 122, 129, 143, 146, 284, 288, 288, 319, 319, 338], "ζ = 1/4*": [13, 13, 22, 43, 43, 52, 82, 82, 92, 106, 122, 122, 130, 139, 148, 284, 287, 287, 322, 322, 337], "ζ = 1/2*": [24, 24, 36, 46, 46, 56, 78, 78, 86, 108, 122, 122, 131, 133, 148, 284, 285, 285, 329, 329, 336], "ζ = 3/4*": [29, 29, 37, 52, 52, 66, 73, 73, 81, 108, 121, 121, 128, 135, 146, 284, 284, 284, 335, 335, 335], "ζ = 1": [31, 31, 36, 56, 56, 70, 70, 72, 79, 108, 121, 121, 126, 137, 145, 283, 283, 284, 335, 337, 337]}}, "density_of_states": {"bin_width_cm-1": 20, "percent_of_modes": [0, 13, 12, 12, 5, 10, 14, 5, 0, 0, 0, 0, 0, 5, 7, 5, 11, 1]}, "mean_frequency_cm-1": 148, "mean_frequency_by_element_cm-1": {"Hg": 61, "Al": 279, "Te": 104}, "debye_temperature_of_the_mean_frequency_K": 283, "widest_gap_cm-1": 113, "branch_groups": [{"branches": 15, "range_cm-1": [0, 148], "kinetic_energy_percent": {"Te": 75, "Hg": 20}}, {"branches": 6, "range_cm-1": [261, 346], "kinetic_energy_percent": {"Al": 88, "Te": 12}}], "zero_point_energy_meV_per_atom": 27.5, "vibrational_free_energy_meV_per_atom": {"50 K": 26, "100 K": 19, "200 K": -8, "298 K": -46, "600 K": -204, "1000 K": -473}, "vibrational_entropy_J_per_K_mol_atoms": {"50 K": 8.5, "100 K": 18.4, "200 K": 32.1, "298 K": 41.3, "600 K": 58.1, "1000 K": 70.7}, "isochoric_heat_capacity_J_per_K_mol_atoms": {"50 K": 11.3, "100 K": 17.3, "200 K": 22.0, "298 K": 23.5, "600 K": 24.6, "1000 K": 24.8}, "isochoric_specific_heat_at_298_K_J_per_g_K": 0.215, "mean_on_site_force_constant_N_per_m": {"Hg": 64, "Al": 134, "Te": 109}, "rms_displacement_along_one_axis_at_298_K_Å": {"Hg": 0.15, "Al": 0.117, "Te": 0.117}, "rms_displacement_along_one_axis_at_0_K_Å": {"Hg": 0.044, "Al": 0.055, "Te": 0.042}, "rms_displacement_by_axis_at_298_K_Å": {"Hg": {"c": 0.155, "perpendicular to c": 0.147}, "Al": {"c": 0.113, "perpendicular to c": 0.119}, "Te": {"c": 0.116, "perpendicular to c": 0.117}}}, "ground_state": {"method": "r²SCAN+rVV10", "program": "dft", "energy_above_hull_meV_per_atom": 0, "magnetic_order": "none"}, "notes_on_the_results": {"notes": ["The zone's boundary is listed only where a wave doubles the cell. The softest mode there has 51% of its kinetic energy on Hg and 45% on Te, and moves the atoms mostly along c. Hg moves furthest."]}, "run_times": {"this_property": ["r²SCAN+rVV10 single point, 13 runs (7 atoms, 128 k-points): 22 to 33 s each on 4 vCPUs (AMD EPYC), summing to 5.7 min.", "r²SCAN+rVV10 single point, 38 runs (14 atoms, 64 k-points): 14 to 24 s each on 16 vCPUs (AMD EPYC), summing to 12 min.", "r²SCAN DFPT permittivity and Born charges with their ground state (7 atoms, 75 k-points, 7×7×7 k-mesh for the density and further k-points of its own for the field's response): 97 s on 4 vCPUs (AMD EPYC 9R45).", "phonopy, phonon spectrum and thermal properties from given force constants (7 atoms): 3 s on 4 vCPUs (Intel Xeon).", "phonopy, phonon density of states from given force constants (7 atoms): 2 s on 4 vCPUs (Intel Xeon).", "phonopy, phonon dispersion from given force constants (7 atoms): 2 s on 4 vCPUs (Intel Xeon).", "Together these used 3.6 vCPU-hours."]}}